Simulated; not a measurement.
{"title": "Selective deposition: a molecule's loss from a full layer of BuSH [butanethiol] on hydroxylated monoclinic ZrO₂(-111), with 4.5 bridging OH per nm², by H₂O [water]", "notation": "A star marks what is bound to the surface. Where an atom or a bond is called the face's, it may be the layer's.", "scope": "Only a few sorts of loss were searched, and “the by-product” is whatever leaves the layer. No other isomer of what leaves was searched.", "series": [{"series": "Selective deposition: a molecule's loss from a layer of BuSH [butanethiol] on each surface, by H₂O [water]", "what_changes": "the surface"}, {"series": "Selective deposition: a molecule's loss from a layer of each inhibitor on hydroxylated monoclinic ZrO₂(-111), with 4.5 bridging OH per nm², by H₂O [water]", "what_changes": "the inhibitor"}, {"series": "Selective deposition: a molecule's loss from a layer of BuSH [butanethiol] on hydroxylated monoclinic ZrO₂(-111), with 4.5 bridging OH per nm², by each co-reactant", "what_changes": "the co-reactant"}], "method": {"slab": "The slab was cut from the bulk crystal, with 3 trilayers, of which the lowest is held. Water was split on it, at places that were sought with the learned potential PET-MAD and ranked in r²SCAN+rVV10. Its back has the same ending, which is held too. It carries a layer of C₄H₉S from BuSH, held by S–Zr bonds, in place of some of the face's OH (BuSH + OH* → C₄H₉S* + H₂O), with 4 in the cell, or 3.0 per nm². Learned potentials proposed that packing, and it's full by our own criterion. For each sort of loss up to three molecules were tried, from the half that the potential finds better held (or the nearest pairs, for a disulfide), and the easiest is given. A weaker one may go sooner, and the last ones later. For this record DFT relaxed all but the 45 held atoms of the slab's 174 (Zr₃₆C₁₆H₄₄S₄O₇₄), in a periodic cell of 11.97 by 12.18 Å at 114° (1.33 nm²) that is 30 Å high.", "dft": "Plane-wave PAW DFT, with a cutoff of 540 eV (around which the plane waves fade out), the Γ point alone, Gaussian smearing of 0.01 eV and a dipole correction. Each gas is one molecule in a box, at the same cutoff. Structures were converged on r²SCAN+rVV10's own forces, to 0.03 eV/Å unless a doubt says otherwise, by our optimiser, in which a learned potential only chooses the next point. Each energy is then a single point with a search for lower electronic states, magnetic ones included. The values in HSE06-D3(BJ), optB88-vdW, rev-vdW-DF2 and ωB97M-V are such single points on r²SCAN+rVV10's structures, and not those methods' own minima or saddles.", "search_for_poses": "The bound state is the lowest unreacted one that the searches for reactions met, so only places near the reacting sites were tried.", "search_for_reactions": "The sorts of reaction were chosen by rule, from the molecule's groups and the face's sites. Each was searched with the potential PET-MAD (PET-MAD-S 1.6, learned from r²SCAN without spin), with D3(BJ) added, from many docked starts at a few sites of each kind, by climbing from half-made bonds and by driving them. DFT followed the likeliest paths of the likeliest sorts, going by their tops and by how firmly their products are held. A product is its own path's, and a lower one may lie at another site. A saddle has a negative curvature in DFT, and was followed down on both sides. No barrier was searched for between the gas, the bound state and a path's own start. A lower path, or another reaction altogether, may exist.", "warnings": "The optimiser's points go through the program's interface for dynamics, which can warn of a trajectory's energy whenever the search jumps to an unrelated structure. A real change of electronic state at a given structure shows against its single point, and is then listed as a doubt.", "states": "All of these are r²SCAN+rVV10's, unless a key names another method. An atom's number is its place in the cell, and a bonded neighbour is any atom within about 1.3 times the sum of the covalent radii, which at a saddle can be a mere contact. Energies count from the surface before the step, with any arriving gas far away. An imaginary wavenumber is from DFT's curvature along a direction that the optimiser's model gave, so its size is a lower limit. A slab's gap and edges are those of the whole thin slab at its k-points, surface states and underside included, so they aren't the material's own. Where a molecule has no bound empty level, its LUMO is a state of its box. The dipole is the whole cell's, and is positive where its positive end is on top. Lists of vibrations hold the other atoms still, and so can give a smaller imaginary one. Positions are those of the molecule and the atoms that hold it, with the vacuum along +z."}, "known_errors": ["This method's transition states missed our check against measurements: r²SCAN+rVV10 put 18 of 19, mostly of small molecules on silicon and metals, lower against the gas than experiments do, and was off by 0.38 eV on average (76% of their mean size, or 3.7 decades in a rate at 250 °C), and rev-vdW-DF2 by 0.30 eV (59%). A second check judged r²SCAN+rVV10's mean errors by pass marks that we fixed beforehand. Its measurements are mostly of small molecules, and its desorptions mostly of weakly bound ones, near 200 K. The 55 free-energy barriers to desorption from metals were 22% off, mostly too high, which passes, but is no better than guessing one value for all (rev-vdW-DF2 was 30% off, mostly too low, and misses). Without Au and Ag r²SCAN+rVV10's error is 32%, which would miss. The 31 on bare oxides and graphite were 18% off, which passes (rev-vdW-DF2 was 29% off, and misses). The 20 prefactors of desorption were 1.5 decades off, mostly too high, which only just passes, but is no better than guessing one value for all. The 16 free-energy barriers to a first reaction on metals were 26% off, mostly too low, which misses (rev-vdW-DF2 was 26% off, mostly too low, and misses). The 14 free-energy barriers to a layer's decomposition on metals were 51% off, mostly too high, which misses, and is no better than guessing one value for all (rev-vdW-DF2 was 50% off, and misses). The worst was four times too high, in a perfect layer that left its fragments no free site, and 3 more layers gave no value. The 10 chances that a precursor reacts at a collision were 4.2 decades off, too high in 8, which misses, and is no better than guessing one value for all (rev-vdW-DF2 was 4.0 decades off, too high in 8, and misses). About half of those references are our estimates from the dose that saturates a face, whereas the calculation is for its best site. The 12 chances that H₂ or CH₄ reacts at a collision with a metal were 1.6 decades off, too high in 12, which passes (rev-vdW-DF2 was 1.0 decades off, too high in 10, and passes). The 43 full layers' densities were 27% off, which misses. On metals the outcome was right for 42 of 43 molecules that react on heating, and 18 of 27 that leave whole, which misses. Another 5 of its slowest cases hadn't ended. No rate was checked for a precursor of Mo, Ru or Hf, on a native oxide, or for any precursor on a layer.", "Outside the rates, energies are electronic ones, extrapolated to no smearing, with no zero-point, thermal or entropy terms and no spin–orbit coupling. They hold for this slab and coverage, and the slab's size wasn't varied for this case.", "The layer is one small, perfect patch, and its neighbours' rearranging adds noise to every energy. A molecule beside a gap, a step or an earlier loss may go much sooner. One that has made further bonds to the face or to its neighbours, which this layer leaves out, may go much later.", "These are calculated steps on ideal slabs, and no forecast of whether or where a film grows, even where the methods agree. A rule that we built on such steps called 22 of 50 published cases of selective deposition rightly (44%), where always saying “no selectivity” gets 25."], "doubts": ["Some of these results are doubtful; see the notes after them."], "binding": {"value": {"quantity": "adsorption energy, which is negative where it binds. With its sign turned it's the barrier to desorption, if none lies in the way of adsorption", "eV": {"r²SCAN+rVV10": -0.92, "HSE06-D3(BJ)": -0.87, "optB88-vdW": -0.86, "rev-vdW-DF2": -0.79, "ωB97M-V": -0.92}, "agreement": "The slab's 5 methods with dispersion agree on the sign, and span 0.13 eV, or 14% of r²SCAN+rVV10's value."}, "held_by": "1 bond between its O and the face's Zr and 1 hydrogen bond between its H and the face's S", "shortest_distances_Å": {"its O to the face's Zr": 2.34, "its H to the face's S": 2.22}, "states": {"the surface alone": {"bonded_neighbours_Å": {"Zr102": "O81 1.98, O108 2.06, O96 2.09, O114 2.10, O111 2.17, O88 2.29", "S123": "C122 1.83, Zr98 2.60, Zr105 2.94"}, "bader_charges_e": {"Zr102": 2.64, "S123": -0.61}, "gap_eV": {"r²SCAN+rVV10": 3.18, "HSE06-D3(BJ)": 3.99}, "band_edges_from_the_vacuum_eV": {"r²SCAN+rVV10": {"highest_filled": -5.61, "lowest_empty": -2.42}, "HSE06-D3(BJ)": {"highest_filled": -6.06, "lowest_empty": -2.07}}, "dipole_e_Å": -0.23}, "the free molecule": {"bonded_neighbours_Å": {"O175": "H176 0.96, H177 0.96", "H176": "O175 0.96"}, "bader_charges_e": {"O175": -1.13, "H176": 0.57}, "homo_lumo_gap_eV": {"r²SCAN+rVV10": 7.22, "HSE06-D3(BJ)": 7.97}}, "the bound molecule": {"bonded_neighbours_Å": {"Zr102": "O81 2.05, O108 2.09, O96 2.11, O114 2.13, O111 2.19, O88 2.29, O175 2.34", "S123": "C122 1.83, Zr98 2.63, Zr105 2.97", "O175": "H177 0.96, H176 0.99, Zr102 2.34", "H176": "O175 0.99"}, "bader_charges_e": {"Zr102": 2.69, "S123": -0.65, "O175": -1.24, "H176": 0.62, "sum over the atoms from the gas": -0.01}, "gap_eV": {"r²SCAN+rVV10": 3.2, "HSE06-D3(BJ)": 4.01}, "dipole_e_Å": -0.07}}, "vibrations": {"method": "r²SCAN+rVV10, harmonic, with imaginary wavenumbers written as negative", "moving_atoms": "H2O", "zero_point_energy_less_the_reactants_eV": 0.1, "wavenumbers_per_cm": [3773, 3322, 1588, 714, 470, 401, 287, 225, 129]}, "positions_Å": "O81 -1.11 6.63 12.46; O88 -3.21 7.45 13.71; O96 0.93 7.57 14.39; Zr98 -3.55 9.50 14.27; Zr102 -1.10 7.01 14.47; Zr105 -0.65 11.06 14.73; O108 -1.49 9.05 14.66; O111 0.08 5.18 14.68; O114 -2.37 5.43 15.11; C122 -3.85 11.22 17.72; S123 -2.74 10.22 16.66; O175 -1.43 7.36 16.76; H176 -1.73 8.28 16.98; H177 -2.05 6.74 17.16"}, "reactions": [{"sort": "the group's replacement by the co-reactant", "equation": "C₄H₉S* + H₂O → BuSH + OH*", "reacting_bonds": {"where_the_path's_search_began": "at a Zr atom bonded to five O and two S, for the second molecule that was tried", "bonds_to_form": ["H176–S123", "O175–Zr105"], "bonds_to_break": ["O175–H176"], "bonds_free_to_break_or_stay": ["S123–Zr98", "S123–Zr105"]}, "outcome": "One saddle was found on the path.", "values": [{"quantity": "barrier, from the bound molecule to the highest saddle", "eV": {"r²SCAN+rVV10": 0.58, "HSE06-D3(BJ)": 0.78, "optB88-vdW": 0.59, "rev-vdW-DF2": 0.57, "ωB97M-V": 0.74}, "agreement": "The slab's 5 methods with dispersion span 0.21 eV, or 36% of r²SCAN+rVV10's value."}, {"quantity": "energy of the highest saddle, from the reactants apart", "eV": {"r²SCAN+rVV10": -0.34, "HSE06-D3(BJ)": -0.08, "optB88-vdW": -0.27, "rev-vdW-DF2": -0.22, "ωB97M-V": -0.19}, "agreement": "The slab's 5 methods with dispersion agree on the sign, and span 0.26 eV, or 76% of r²SCAN+rVV10's value."}, {"quantity": "reaction energy with all the products on the surface, from the reactants apart", "eV": {"r²SCAN+rVV10": -0.5, "HSE06-D3(BJ)": -0.25, "optB88-vdW": -0.5, "rev-vdW-DF2": -0.42, "ωB97M-V": -0.48}, "agreement": "The slab's 5 methods with dispersion agree on the sign, and span 0.25 eV, or 50% of r²SCAN+rVV10's value."}, {"quantity": "reaction energy with the by-product in the gas, from the reactants apart", "eV": {"r²SCAN+rVV10": 0.52, "HSE06-D3(BJ)": 0.9, "optB88-vdW": 0.68, "rev-vdW-DF2": 0.51, "ωB97M-V": 0.6}, "agreement": "The slab's 5 methods with dispersion agree on the sign, and span 0.39 eV, or 75% of r²SCAN+rVV10's value."}, {"quantity": "desorption energy of the by-product, which includes the surface's relaxation afterwards, with no barrier searched for", "eV": {"r²SCAN+rVV10": 1.02, "HSE06-D3(BJ)": 1.15, "optB88-vdW": 1.18, "rev-vdW-DF2": 0.93, "ωB97M-V": 1.08}, "agreement": "The slab's 5 methods with dispersion agree on the sign, and span 0.25 eV, or 25% of r²SCAN+rVV10's value."}], "states": [{"state": "the path's start", "is": "a minimum", "energy_eV": -0.73, "lengths_Å": {"H176–S123": 1.98, "O175–Zr105": 2.29, "O175–H176": 1.01, "S123–Zr98": 2.7, "S123–Zr105": 4.32}}, {"state": "the saddle", "is": "a saddle", "energy_eV": -0.34, "lengths_Å": {"H176–S123": 1.51, "O175–Zr105": 2.27, "O175–H176": 1.34, "S123–Zr98": 3.17, "S123–Zr105": 4.62}, "angles_deg": {"O175–H176–S123": 164, "Zr98–S123–H176": 55, "Zr105–S123–H176": 21, "H176–O175–Zr105": 127, "S123–Zr105–O175": 28}, "imaginary_wavenumber_per_cm": 311, "bonded_neighbours_Å": {"Zr98": "O109 2.08, O108 2.13, O94 2.15, O88 2.16, O85 2.18, O76 2.28, O175 2.49, S123 3.17", "Zr105": "O84 2.08, O110 2.14, O85 2.16, O112 2.18, O108 2.27, O175 2.27, S165 2.64", "S123": "H176 1.51, C122 1.84, Zr98 3.17", "O175": "H177 0.97, Zr105 2.27, Zr98 2.49", "H176": "S123 1.51"}, "bader_charges_e": {"Zr98": 2.65, "Zr105": 2.63, "S123": -0.46, "O175": -1.24, "H176": 0.39}, "gap_eV": {"r²SCAN+rVV10": 3.19, "HSE06-D3(BJ)": 4.0}, "dipole_e_Å": -0.18}, {"state": "the path's end", "is": "a minimum", "energy_eV": -0.5, "lengths_Å": {"H176–S123": 1.36, "O175–Zr105": 2.34, "O175–H176": 1.97, "S123–Zr98": 3.81, "S123–Zr105": 4.98}, "bonded_neighbours_Å": {"Zr98": "O109 2.07, O108 2.15, O94 2.16, O88 2.18, O85 2.18, O175 2.23, O76 2.26", "Zr105": "O84 2.09, O85 2.14, O112 2.16, O110 2.18, O108 2.23, O175 2.34, S165 2.63", "S123": "H176 1.36, C122 1.84", "O175": "H177 0.96, Zr98 2.23, Zr105 2.34", "H176": "S123 1.36"}, "bader_charges_e": {"Zr98": 2.67, "Zr105": 2.63, "S123": -0.14, "O175": -1.26, "H176": 0.09}, "gap_eV": {"r²SCAN+rVV10": 3.18, "HSE06-D3(BJ)": 3.99}, "dipole_e_Å": -0.13, "other_bonds_since_the_reactants": "Zr98–O175 formed"}, {"state": "the surface after the step", "is": "a minimum", "lengths_Å": {"O175–Zr105": 2.35}, "bonded_neighbours_Å": {"Zr98": "O109 2.08, O108 2.15, O94 2.16, O88 2.18, O175 2.18, O85 2.18, O76 2.27", "Zr105": "O84 2.10, O85 2.15, O112 2.16, O110 2.19, O108 2.21, O175 2.35, S165 2.63", "O175": "H177 0.96, Zr98 2.18, Zr105 2.35"}, "bader_charges_e": {"Zr98": 2.67, "Zr105": 2.63, "O175": -1.26}, "gap_eV": {"r²SCAN+rVV10": 3.16, "HSE06-D3(BJ)": 3.97}, "band_edges_from_the_vacuum_eV": {"r²SCAN+rVV10": {"highest_filled": -5.61, "lowest_empty": -2.45}, "HSE06-D3(BJ)": {"highest_filled": -6.05, "lowest_empty": -2.08}}, "dipole_e_Å": -0.25, "other_bonds_since_the_reactants": "Zr98–O175 formed"}, {"state": "the leaving gas", "is": "a molecule of C₄H₁₀S", "lengths_Å": {"H176–S123": 1.34}, "bonded_neighbours_Å": {"S123": "H176 1.34, C122 1.82", "H176": "S123 1.34"}, "bader_charges_e": {"S123": 0.0, "H176": -0.06}, "homo_lumo_gap_eV": {"r²SCAN+rVV10": 5.38, "HSE06-D3(BJ)": 5.77}}], "vibrations_at_its_top": {"method": "r²SCAN+rVV10, harmonic, with imaginary wavenumbers written as negative", "moving_atoms": "C4H11OS", "zero_point_energy_less_the_reactants_eV": -0.02, "wavenumbers_per_cm": [3760, 3098, 3087, 3084, 3039, 3037, 3022, 3015, 2988, 2985, 1505, 1493, 1487, 1460, 1435, 1395, 1358, 1343, 1341, 1310, 1296, 1250, 1191, 1104, 1087, 1064, 1050, 980, 906, 879, 808, 786, 758, 719, 667, 630, 439, 391, 377, 268, 257, 240, 203, 184, 143, 111, 104, 81, 66, 55, -248]}, "positions_Å": {"the saddle": "O84 0.46 10.19 13.25; O85 -2.36 11.07 13.44; Zr98 -3.53 9.48 14.35; Zr105 -0.66 11.05 14.76; O108 -1.52 8.96 14.80; O110 0.82 12.60 14.78; O112 -1.66 12.96 15.09; C119 -7.18 7.80 19.51; C120 -6.85 8.22 18.09; C121 -6.01 9.50 18.01; C122 -4.56 9.35 18.45; S123 -3.44 8.41 17.33; H124 -7.75 6.86 19.51; H125 -6.29 7.65 20.11; H126 -7.79 8.56 20.01; H127 -7.79 8.38 17.54; H128 -6.32 7.40 17.59; H129 -6.02 9.90 16.99; H130 -6.48 10.26 18.65; H131 -4.50 8.86 19.43; H132 -4.11 10.34 18.57; S165 0.97 9.74 16.37; O175 -2.42 10.76 16.17; H176 -2.74 9.64 16.83; H177 -2.80 11.55 16.58", "the surface after the step": "O76 -4.00 9.41 12.10; O84 0.46 10.21 13.25; O85 -2.33 11.10 13.39; O88 -3.21 7.46 13.67; O94 -4.73 11.31 14.29; Zr98 -3.52 9.52 14.31; Zr105 -0.71 11.02 14.79; O108 -1.49 8.95 14.75; O109 -5.44 8.92 14.83; O110 0.81 12.61 14.79; O112 -1.67 12.93 15.12; S165 0.96 9.75 16.38; O175 -2.66 10.58 16.02; H177 -3.12 11.32 16.44"}}], "rates": {"about": "Rates are by transition-state theory, from each named method's energies on r²SCAN+rVV10's structures, with a value for each temperature. The spread is the range of the methods' logarithms. rev-vdW-DF2 and optB88-vdW are close kin, so their agreement shows little. Gases are ideal, with their translation, rigid rotation, symmetry number and spin. Calculated vibrations are r²SCAN+rVV10's harmonic ones, of the whole molecule and of the surface's light atoms that it engages. A small imaginary one counts as real, and any under 50 cm⁻¹ is raised to that. Every site is taken to cover 0.2 nm², to match the calculated one, to ignore its neighbours and to trap each molecule that strikes it while it's empty. Desorption follows from that by detailed balance. “At once” marks a constant over kT/h, about 10¹³ s⁻¹, where this theory fails and no spread is given. A reaction's rate is how fast an unreacted site is converted for good, if that were its only reaction. A layer's group that leaves as a molecule counts as lost only once it's in the gas. The rate includes the wait for a molecule, so it can't exceed the collisions, and methods that all reach that limit may still differ on the barrier. Tunnelling, other conformers and a weakly bound molecule's free gliding are left out, so the spread isn't the whole error. These are single steps on an ideal face, and not rates of growth.", "celsius": [150, 250, 350, 450], "gas_pressure_Pa": 10, "log10_collisions_with_a_site_per_second": [4.8, 4.7, 4.7, 4.7], "the_whole_molecule": {"vibrations": "calculated", "entropy_of_adsorption_J_per_mol_K_at_250_C_and_1_bar": -149, "desorption": {"log10_prefactor_per_second_at_250_C": 16.3, "arrhenius_activation_energy_eV_at_250_C": {"r²SCAN+rVV10": 0.83, "rev-vdW-DF2": 0.69, "optB88-vdW": 0.76, "HSE06-D3(BJ)": 0.77, "ωB97M-V": 0.82}, "log10_rate_constant_per_second": {"r²SCAN+rVV10": [6.4, 8.3, 9.6, 10.5], "rev-vdW-DF2": [8.1, 9.7, 10.7, 11.5], "optB88-vdW": [7.3, 9.0, 10.2, 11.0], "HSE06-D3(BJ)": [7.1, 8.9, 10.1, 10.9], "ωB97M-V": [6.5, 8.4, 9.6, 10.5], "spread": [1.7, 1.4, 1.1, 1.0]}}, "log10_share_of_sites_taken_if_it_did_not_react": {"r²SCAN+rVV10": [-1.7, -3.6, -4.9, -5.8], "rev-vdW-DF2": [-3.3, -4.9, -6.0, -6.8], "optB88-vdW": [-2.5, -4.3, -5.5, -6.3], "HSE06-D3(BJ)": [-2.3, -4.1, -5.4, -6.2], "ωB97M-V": [-1.7, -3.6, -4.9, -5.9], "spread": [1.6, 1.3, 1.1, 1.0]}}, "reactions": [{"equation": "C₄H₉S* + H₂O → BuSH + OH*", "vibrations": "calculated", "over_its_transition_state_from_the_bound_molecule": {"log10_prefactor_per_second_at_250_C": 12.3, "arrhenius_activation_energy_eV_at_250_C": {"r²SCAN+rVV10": 0.46, "rev-vdW-DF2": 0.45, "optB88-vdW": 0.47, "HSE06-D3(BJ)": 0.66, "ωB97M-V": 0.61}, "log10_rate_constant_per_second": {"r²SCAN+rVV10": [6.9, 7.9, 8.6, 9.1], "rev-vdW-DF2": [7.0, 8.0, 8.7, 9.2], "optB88-vdW": [6.8, 7.8, 8.5, 9.1], "HSE06-D3(BJ)": [4.4, 6.0, 7.0, 7.7], "ωB97M-V": [5.0, 6.4, 7.4, 8.1], "spread": [2.6, 2.0, 1.7, 1.5]}}, "log10_reverse_rate_constant_per_second": {"r²SCAN+rVV10": [11.0, 11.2, 11.4, 11.5], "rev-vdW-DF2": [10.5, 10.8, 11.0, 11.2], "optB88-vdW": [10.1, 10.5, 10.8, 11.0], "HSE06-D3(BJ)": [10.9, 11.2, 11.3, 11.4], "ωB97M-V": [9.4, 9.9, 10.2, 10.5], "spread": [1.6, 1.3, 1.2, 1.0]}, "desorption_of_its_by_product": {"log10_prefactor_per_second_at_250_C": 17.7, "arrhenius_activation_energy_eV_at_250_C": {"r²SCAN+rVV10": 0.92, "rev-vdW-DF2": 0.83, "optB88-vdW": 1.08, "HSE06-D3(BJ)": 1.05, "ωB97M-V": 0.98}, "log10_rate_constant_per_second": {"r²SCAN+rVV10": [6.8, 8.9, 10.3, 11.3], "rev-vdW-DF2": [7.8, 9.7, 11.0, 11.9], "optB88-vdW": [4.9, 7.3, 9.0, 10.2], "HSE06-D3(BJ)": [5.2, 7.6, 9.2, 10.4], "ωB97M-V": [6.0, 8.2, 9.7, 10.8], "spread": [2.9, 2.4, 2.0, 1.7]}}, "log10_chance_that_a_colliding_molecule_reacts_before_it_leaves": {"r²SCAN+rVV10": [-3.9, -2.8, -2.1, -1.8], "rev-vdW-DF2": [-3.8, -2.8, -2.3, -2.3], "optB88-vdW": [-5.8, -4.3, -3.4, -2.8], "HSE06-D3(BJ)": [-8.4, -6.5, -5.2, -4.3], "ωB97M-V": [-4.8, -3.6, -2.9, -2.6], "spread": [4.6, 3.7, 3.1, 2.5]}, "log10_rate_per_site_per_second": {"r²SCAN+rVV10": [0.9, 1.9, 2.6, 2.9], "rev-vdW-DF2": [1.0, 2.0, 2.4, 2.4], "optB88-vdW": [-1.0, 0.4, 1.3, 1.9], "HSE06-D3(BJ)": [-3.6, -1.7, -0.5, 0.4], "ωB97M-V": [0.0, 1.1, 1.8, 2.0], "spread": [4.6, 3.7, 3.1, 2.5]}}]}, "notes_on_the_results": {"doubts": ["Every OH bridges two Zr, whereas half of those on the like face of HfO₂ are terminal, so the two differ in their sites as well as their cation.", "The layer is crowded, in that its weakest molecule gains 0.4 eV less than a lone one in r²SCAN+rVV10. Any one molecule's loss can relieve that, so a fast loss may only thin the layer."]}, "run_times": ["r²SCAN+rVV10 relaxation, with the learned potential PET-MAD choosing the steps, 5 runs (162 to 177 atoms): 67 to 201 s each on 16 vCPUs (AMD EPYC, Intel Xeon).", "r²SCAN+rVV10 single point, with a search for lower electronic states, 8 runs (162 to 177 atoms): 150 to 296 s each on 16 vCPUs (AMD EPYC, Intel Xeon).", "r²SCAN+rVV10 relaxation of a molecule in the DFT code, with the learned potential PET-MAD choosing the steps, 2 runs (3 to 15 atoms): 14 to 44 s each on 8 vCPUs (AMD EPYC).", "r²SCAN+rVV10 single point of a molecule in the DFT code, with a search for lower electronic states, 2 runs (3 to 15 atoms): 15 to 64 s each on 8 vCPUs (AMD EPYC, Intel Xeon).", "search for the step's paths with the learned potential PET-MAD and D3(BJ) (177 atoms): 6,835 s on 32 vCPUs (AMD EPYC).", "r²SCAN+rVV10 search for saddles and their ends in the DFT code, with the learned potential PET-MAD choosing the steps (177 atoms): 1,451 s on 16 vCPUs (AMD EPYC).", "anneals by molecular dynamics, and relaxations with a learned potential, and not DFT (162 atoms): 65 s on one shared H100.", "rev-vdW-DF2 single point of a molecule in the DFT code, with a search for lower electronic states, 2 runs (3 to 15 atoms): 9 to 31 s each on 8 vCPUs (AMD EPYC).", "optB88-vdW single point of a molecule in the DFT code, with a search for lower electronic states, 2 runs (3 to 15 atoms): 16 to 31 s each on 8 vCPUs (AMD EPYC).", "HSE06-D3(BJ) single point of a molecule in the DFT code, with a search for lower electronic states, 2 runs (3 to 15 atoms): 10 to 38 s each on 8 vCPUs (AMD EPYC).", "ωB97M-V single point of a molecule in the DFT code, with a search for lower electronic states, 2 runs (3 to 15 atoms): 44 to 82 s each on 8 vCPUs (AMD EPYC).", "rev-vdW-DF2 single point, with a search for lower electronic states (174 atoms): 103 s on 16 vCPUs (AMD EPYC).", "optB88-vdW single point, with a search for lower electronic states (174 atoms): 152 s on 16 vCPUs (Intel Xeon).", "HSE06-D3(BJ) single point, with a search for lower electronic states (174 atoms): 27 s on one H200.", "ωB97M-V single point, with a search for lower electronic states (174 atoms): 46 s on one H200.", "rev-vdW-DF2 single points on 4 structures in the DFT code, with a search for lower electronic states (177 atoms): 304 s on 16 vCPUs (AMD EPYC).", "optB88-vdW single points on 4 structures in the DFT code, with a search for lower electronic states (177 atoms): 336 s on 16 vCPUs (AMD EPYC).", "HSE06-D3(BJ) single points on 4 structures in the DFT code, with a search for lower electronic states (177 atoms): 68 s on one H200.", "ωB97M-V single points on 4 structures in the DFT code, with a search for lower electronic states (177 atoms): 163 s on one H200.", "r²SCAN+rVV10 force constants by finite differences in the DFT code, 7 runs (162 to 177 atoms): 250 to 1,563 s each on 16 vCPUs (AMD EPYC).", "r²SCAN+rVV10 force constants by finite differences in the DFT code, 2 runs (3 to 15 atoms): 57 to 482 s each on 8 vCPUs (AMD EPYC)."]}